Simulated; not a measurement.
{"formula": "CaSnSiO5", "space_group": "C2/c", "property": "relaxed structure and ground state", "method": {"name": "B3LYP", "program": "dft", "in_general": "The crystal is relaxed with density functional theory in a plane-wave PAW code, using B3LYP, a hybrid functional that was fitted to molecules, with a fifth of exact exchange, with spin. DFT starts from a learned potential's guess (PET-MAD or PET-OMat) where that lies near the starting structure, and from the starting structure too where the guess goes far. A few collinear magnetic orders are tried wherever a moment survives, and the relaxation keeps the starting symmetry unless such an order lowers it. All this is at 0 K, for perfectly ordered crystals, without zero-point energy, spin–orbit coupling, a Hubbard U or long-range dispersion forces. Here r²SCAN relaxes each crystal first and searches its magnetic orders. B3LYP then relaxes it again on a coarser k-mesh, and its energy is corrected to the usual mesh by the change that r²SCAN shows between the two. In HSE06, where we tested it, that leaves an error of about 2 meV per atom in an insulator, and up to 20 in a metal. Where both functionals give a crystal no moments and a gap of over 0.15 eV, and r²SCAN shows that the coarser mesh displaces its structure, that is corrected in the same way."}, "values": {"volume_Å3_per_atom": 12.61, "density_g_per_cm3": 4.39, "formation_energy_eV_per_atom": -2.67, "band_gap_eV": 5.39, "least_direct_gap_eV": 5.49, "magnetic_order": "none"}, "structure": {"cell": {"a": 6.793, "b": 8.943, "c": 7.261, "beta": 113.89}, "sites": [["Ca", "4e", 0, 0.3347, 0.25], ["Sn", "4a", 0, 0, 0], ["Si", "4e", 0, 0.6797, 0.25], ["O", "4e", 0, 0.0856, 0.25], ["O", "8f", 0.1044, 0.2149, 0.6266], ["O", "8f", 0.1762, 0.4355, 0.9069]], "relaxed_in": "B3LYP", "starting_structure": "a measured one from the Crystallography Open Database", "before_relaxation": {"space_group": "C2/c", "cell": {"a": 6.668, "b": 8.89, "c": 7.152, "beta": 113.36}, "sites": [["Ca", "4e", 0, 0.3372, 0.25], ["Sn", "4a", 0, 0, 0], ["Si", "4e", 0, 0.6815, 0.25], ["O", "4e", 0, 0.087, 0.25], ["O", "8f", 0.112, 0.2116, 0.63], ["O", "8f", 0.176, 0.4321, 0.9147]]}}, "measured": ["Measured at an unlisted temperature: a = 6.668 Å, b = 8.890 Å, c = 7.152 Å and β = 113.36° (Rath et al., American Mineralogist 88, 293, 2003; COD 9002892). The relaxed volume is 3.6% larger. In the measured cell, the relaxed fractional coordinates put every atom within 0.07 Å of its measured place."], "notes_on_the_results": {"notes": ["Relaxed CaSnSiO₅: space group C2/c, 16 atoms in the primitive cell, 12.61 Å³ per atom, 4.39 g/cm³", "Neighbours: Ca has 7 O at 2.23 to 2.75 Å [2 more O at 3.30 Å]. Sn has 6 O (2 at 1.97, 2 at 2.10 and 2 at 2.12 Å) [SnO₆ octahedron, angles 86 to 94°]. Si has 4 O (2 at 1.64 and 2 at 1.65 Å) [SiO₄ tetrahedron, angles 102 to 113°]. O1 has 2 Sn at 1.97 Å (134° apart) and 1 Ca at 2.23 Å. O2 has 1 Si at 1.65 Å, 1 Sn at 2.12 Å (Si–O–Sn 128°) and 2 Ca at 2.50 and 2.75 Å. O3 has 1 Si at 1.64 Å, 1 Sn at 2.10 Å (Si–O–Sn 140°) and 1 Ca at 2.42 Å. The shortest Ca–Si distance is 3.09 Å, Sn–Si 3.39 Å, Ca–Sn 3.47 Å and Sn–Sn 3.63 Å.", "Formation energy: −2.670 eV per atom, from fcc Ca (space group Fm-3m), grey Sn (space group Fd-3m), Si (space group Fd-3m) and O₂ molecules.", "Magnetism: no moments.", "r²SCAN had relaxed the crystal to 12.25 Å³ per atom.", "Band gap (B3LYP): 5.39 eV, indirect, from the zone-boundary point k = (0.5, 0.5, 0) to Γ. The least direct gap is 5.49 eV, at Γ. On this structure r²SCAN's gap is 4.03 eV, and its least direct gap is 4.11 eV. Here k is in the reciprocal axes of the conventional cell."]}, "run_times": {"this_calculation": ["r²SCAN single point, 2 runs (16 atoms): 4 s (18 k-points) and 13 s (48 k-points, spin-polarised) on 4 vCPUs (AMD EPYC).", "r²SCAN single point, 2 runs (16 atoms, 245 k-points): 8 to 12 s each on 16 vCPUs (AMD EPYC).", "r²SCAN relaxation (16 atoms, 48 k-points, 5 steps): 9 s on 16 vCPUs (AMD EPYC).", "B3LYP relaxation (16 atoms, 18 k-points, 6 steps): 19 s on 16 vCPUs (AMD EPYC).", "r²SCAN single point with band energies (16 atoms, 48 k-points, bands at 117 k-points): 6 s on 16 vCPUs (AMD EPYC).", "r²SCAN single point with band energies (16 atoms, 48 k-points, bands at 27 k-points): 8 s on 4 vCPUs (AMD EPYC).", "B3LYP single point with band energies (16 atoms, 30 k-points, bands at 2 k-points): 14 s on 16 vCPUs (AMD EPYC).", "Together these used 20 vCPU-minutes."]}}